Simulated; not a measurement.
{"formula": "Ag2Mo2O7", "space_group": "P-1", "property": "electric field gradients and quadrupole couplings", "method": {"name": "r²SCAN", "program": "dft", "known_error": "In our tests on 74 crystals, 83 quadrupole couplings of various elements lay typically 10% from the measured ones, and within 25% four times in five, though small ones can be far off."}, "notes": ["The gradients are for atoms at rest. Vzz is the tensor's principal value of largest size. A coupling is the size of eQVzz/h, for the isotope's tabulated quadrupole moment Q (Stone, IAEA, INDC(NDS)-0833, 2021). A site's number counts its element's sites in the structure's order.", "The remaining notes are on the crystal's structure and ground state.", "A crystal with this formula and space group has been made, but this one began from another, predicted structure, and needn't have the same arrangement of atoms.", "r²SCAN puts Cu's and Ag's filled d levels too high, so such a compound's gap is typically 0.8 to 1.5 eV too narrow, and can close."], "caution": "Some of these results are doubtful; see the notes after them.", "structure": {"cell": {"a": 6.016, "b": 7.688, "c": 7.332, "alpha": 117.72, "beta": 94.44, "gamma": 93.9}, "sites": [["Ag", "2i", 0.093, 0.1997, 0.1991], ["Ag", "2i", 0.3735, 0.9943, 0.7866], ["Mo", "2i", 0.1076, 0.731, 0.2362], ["Mo", "2i", 0.3607, 0.5126, 0.7965], ["O", "2i", 0.0642, 0.5806, 0.8801], ["O", "2i", 0.1913, 0.2478, 0.7846], ["O", "2i", 0.2166, 0.95, 0.2385], ["O", "2i", 0.1646, 0.771, 0.4887], ["O", "2i", 0.312, 0.4059, 0.5332], ["O", "2i", 0.38, 0.5897, 0.1437], ["O", "2i", 0.4838, 0.7551, 0.8736]], "relaxed_in": "r²SCAN", "starting_structure": "a calculated one from the Alexandria database"}, "values": {"sites": {"Ag1": {"Vzz_1e21_V_per_m2": -9.62, "asymmetry": 0.35}, "Ag2": {"Vzz_1e21_V_per_m2": 12.1, "asymmetry": 0.07}, "Mo1": {"Vzz_1e21_V_per_m2": 8.04, "asymmetry": 0.79, "isotope": "95Mo", "quadrupole_coupling_size_MHz": 4.27, "highest_NQR_line_MHz": 1.17}, "Mo2": {"Vzz_1e21_V_per_m2": 6.66, "asymmetry": 0.32, "isotope": "95Mo", "quadrupole_coupling_size_MHz": 3.54, "highest_NQR_line_MHz": 1.04}, "O1": {"Vzz_1e21_V_per_m2": 2.73, "asymmetry": 0.36, "Vzz_axis": "at 23° to its shortest bond (to Mo)", "isotope": "17O", "quadrupole_coupling_size_MHz": 1.69, "highest_NQR_line_MHz": 0.495}, "O2": {"Vzz_1e21_V_per_m2": -3.46, "asymmetry": 0.87, "Vzz_axis": "at 74° to its shortest bond (to Mo)", "isotope": "17O", "quadrupole_coupling_size_MHz": 2.14, "highest_NQR_line_MHz": 0.579}, "O3": {"Vzz_1e21_V_per_m2": 2.99, "asymmetry": 0.73, "Vzz_axis": "at 60° to its shortest bond (to Mo)", "isotope": "17O", "quadrupole_coupling_size_MHz": 1.85, "highest_NQR_line_MHz": 0.512}, "O4": {"Vzz_1e21_V_per_m2": 2.34, "asymmetry": 0.76, "Vzz_axis": "at 42° to its shortest bond (to Mo)", "isotope": "17O", "quadrupole_coupling_size_MHz": 1.45, "highest_NQR_line_MHz": 0.398}, "O5": {"Vzz_1e21_V_per_m2": 2.5, "asymmetry": 0.27, "Vzz_axis": "at 84° to its shortest bond (to Mo)", "isotope": "17O", "quadrupole_coupling_size_MHz": 1.55, "highest_NQR_line_MHz": 0.457}, "O6": {"Vzz_1e21_V_per_m2": 6.04, "asymmetry": 0.32, "Vzz_axis": "at 16° to its shortest bond (to Mo)", "isotope": "17O", "quadrupole_coupling_size_MHz": 3.74, "highest_NQR_line_MHz": 1.1}, "O7": {"Vzz_1e21_V_per_m2": 2.7, "asymmetry": 0.73, "Vzz_axis": "at 87° to its shortest bond (to Mo)", "isotope": "17O", "quadrupole_coupling_size_MHz": 1.67, "highest_NQR_line_MHz": 0.463}}}, "ground_state": {"method": "r²SCAN", "program": "dft", "energy_above_hull_meV_per_atom": 0, "magnetic_order": "none"}, "notes_on_the_results": {"notes": ["By Löwdin's projections, O2's p orbital along the axis of Vzz holds 1.68 electrons, and the two across it 1.60 each on average; O3's p orbital along the axis of Vzz holds 1.57 electrons, and the two across it 1.62 each on average; O6's p orbital along the axis of Vzz holds 1.54 electrons, and the two across it 1.71 each on average. These counts move charge from anions to cations, so they compare only between sites with like neighbours, and to about 0.03 electron. In our tests an imbalance of under 0.2 electron followed the gradient poorly.", "Where the asymmetry is near 1, Vzz's sign and axis say little.", "The remaining notes are on the crystal's structure and ground state.", "The crystal's relaxation moved far from the starting structure."]}, "run_times": {"this_property": ["r²SCAN single point with electric field gradients (22 atoms, 140 k-points): 14 s on 16 vCPUs (AMD EPYC).", "r²SCAN single point (22 atoms, 140 k-points): 24 s on 16 vCPUs (AMD EPYC).", "Together these used 10 vCPU-minutes."]}}